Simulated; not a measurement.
{"formula": "Y2SbS", "space_group": "R-3m", "property": "Mössbauer parameters", "of": {"nucleus": "121Sb"}, "method": {"name": "r²SCAN+rVV10", "program": "our DFT code", "known_error": "In our tests its isomer shifts missed 16 measured ones by 0.5 mm/s on average, and its quadrupole couplings missed 83 measured ones of various elements, three of them Sb's, by 10% in the median."}, "notes": ["The parameters are for atoms at rest. Velocities are for the γ ray of 37.13 keV. The coupling is eQVzz, for the ground level's tabulated quadrupole moment Q of −543 mb (Stone, IAEA, INDC(NDS)-0833, 2021).", "The isomer shift is against InSb, from the density at the nucleus by a straight line that is fitted to the measured shifts of 16 sites. In our tests that line put InSb itself at +0.47 mm/s, and not at zero. How well it ranks similar crystals hasn't been tested.", "Spin–orbit coupling is left out, which can move the gradients at and beside Sb. In our tests it moved some heavy elements' by next to nothing, and Bi's in Bi₂Se₃ by over half."], "values": {"sites": {"Sb": {"isomer_shift_mm_per_s": 1.63, "quadrupole_coupling_mm_per_s": -1.14, "Vzz_1e21_V_per_m2": 2.6, "asymmetry": 0, "Vzz_axis": "along c"}}}, "structure": {"cell": {"a": 4.132, "c": 20.326}, "sites": [["Y", "6c", 0, 0, 0.2423], ["Sb", "3a", 0, 0, 0], ["S", "3b", 0, 0, 0.5]], "relaxed_in": "r²SCAN+rVV10", "starting_structure": "a calculated one from the Alexandria database"}, "ground_state": {"method": "r²SCAN+rVV10", "program": "our DFT code", "energy_above_hull_meV_per_atom": 49, "magnetic_order": "none"}, "repeats": [{"of": "a Mössbauer calculation", "report": ["Mössbauer parameters of ¹²¹Sb, by VASP in r²SCAN+rVV10, for the crystal at rest and without moments. Every atom is held where it was in our DFT code's calculation of the quadrupole splitting.", "Sb: quadrupole coupling eQVzz −1.16 mm/s, from Vzz = +2.66 along c and η = 0.", "Vzz is in 10²¹ V/m², and the coupling is for Q = −543 mb.", "Spin–orbit coupling is left out, which can move the gradients at and beside Sb.", "By ABINIT in r²SCAN, with every atom held where it was in our DFT code's calculation, the isomer shift of ¹²¹Sb is +1.89 mm/s at Sb. ABINIT freezes the core electrons, so it has a straight-line calibration of its own, which misses 16 measured sites by 0.62 mm/s on average.", "ABINIT's shift is for our DFT code's structure, and comes from a line of its own, fitted to nearly the same measured crystals. It leaves out the dispersion correction. The number of sites follows from the structure, which the repeat holds, so it isn't checked."]}], "notes_on_the_results": {"notes": ["By Löwdin's projections, Sb's valence shell holds 1.49 s and 3.97 p electrons, of which the p orbital along the axis of Vzz holds 1.33 electrons, and the two across it 1.32 each on average. These counts move charge from anions to cations, so they compare only between sites with like neighbours, and to about 0.03 electron. In our tests an imbalance of under 0.2 electron followed the gradient poorly. In a few test crystals an s electron was worth about −19 mm/s of shift, and a p electron +1."]}, "run_times": {"this_property": ["Our DFT code, r²SCAN+rVV10 single point with electric field gradients, 2 runs (4 atoms): 9 s (4,000 k-points) and 16 s (10,976 k-points) on 16 vCPUs (AMD EPYC).", "Our DFT code, r²SCAN+rVV10 single point (4 atoms, 2,048 k-points): 24 s on 4 vCPUs (AMD EPYC).", "Together these used 8.3 vCPU-minutes."]}}